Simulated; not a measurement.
{"formula": "Tl2CdGeTe4", "space_group": "I-42m", "property": "phonon spectrum", "method": {"name": "harmonic phonons by finite displacements in r²SCAN+rVV10", "program": "The DFT code for the forces and phonopy 4.13 for the dynamical matrices, with our own scripts for the force constants, their interpolation and the sums", "known_error": "In our tests of r²SCAN on insulators without moments, the highest optical frequency at Γ, without any longitudinal shift, was typically 1.3% from the measured one (91 crystals) and the entropy at 298 K 1.2% (62), with nine in ten within about 6 and 4%, but one soft polar mode was 30% too low. Those tests had phonopy's usual interpolation, and not this one, which hasn't been tested against measurement. It's least sure for the softest sound waves, which it can make too stiff or too soft, and so for the displacements, above all in layers, chains or molecules."}, "notes": ["The force constants are from frozen waves at 4 distinct wavevectors, on a superlattice that is at least 13 Å across.", "The LO–TO splitting is from Born charges and ε∞ found by perturbation theory with r²SCAN.", "The optical frequencies at Γ are without the shift of the longitudinal modes.", "The sums over the modes are given whether or not the crystal survives to each temperature, and leave out anharmonicity and thermal expansion.", "An instability between the calculated wavevectors could be missed, as could a weak one to a uniform strain.", "The Debye temperature is that of a Debye spectrum with the same mean frequency, and can lie far from the usual one, which rests on the sound waves.", "Wavevectors q are in the reciprocal axes of the conventional cell.", "The vibrations are calculated without spin–orbit coupling, which can shift them with such heavy atoms."], "caution": "The crystal's structure or ground state is in some doubt; see the notes after the results.", "values": {"has_imaginary_modes": false, "highest_frequency_cm-1": 225, "optical_frequencies_at_gamma_cm-1": [27, 27, 28, 30, 40, 40, 49, 49, 76, 83, 85, 85, 93, 112, 114, 114, 133, 148, 212, 212, 220], "highest_longitudinal_frequency_at_gamma_cm-1": 225, "frequencies_at_zone_boundary_cm-1": {"q = (0, 0, 1)": [19, 22, 22, 35, 35, 44, 52, 52, 58, 58, 61, 63, 81, 81, 84, 95, 111, 120, 120, 133, 145, 216, 216, 221], "q = (1/2, 1/2, 0)": [19, 21, 25, 32, 32, 38, 43, 44, 54, 56, 60, 68, 76, 84, 92, 93, 109, 116, 122, 133, 146, 212, 218, 220], "q = (1/2, 0, 1/2)": [24, 25, 28, 32, 41, 42, 44, 51, 52, 53, 65, 65, 71, 79, 83, 86, 118, 118, 123, 125, 157, 213, 215, 221]}, "dispersion_cm-1": {"(ζ, 0, 0)": {"ζ = 0": [0, 0, 0, 27, 27, 28, 30, 40, 41, 49, 55, 76, 83, 85, 93, 94, 112, 114, 119, 133, 148, 212, 216, 220], "ζ = 1/4*": [11, 13, 22, 27, 28, 31, 35, 41, 42, 50, 54, 75, 83, 84, 93, 93, 111, 115, 119, 133, 147, 213, 216, 220], "ζ = 1/2*": [16, 21, 26, 30, 38, 39, 42, 43, 47, 54, 55, 71, 82, 83, 89, 94, 111, 118, 120, 133, 146, 214, 216, 220], "ζ = 3/4*": [18, 23, 24, 33, 36, 43, 49, 51, 55, 56, 59, 66, 81, 82, 86, 95, 111, 120, 120, 133, 145, 215, 216, 221], "ζ = 1": [19, 22, 22, 35, 35, 44, 52, 52, 58, 58, 61, 63, 81, 81, 84, 95, 111, 120, 120, 133, 145, 216, 216, 221]}, "(ζ, ζ, 0)": {"ζ = 0": [0, 0, 0, 27, 27, 28, 30, 40, 41, 49, 55, 76, 83, 85, 93, 94, 112, 114, 119, 133, 148, 212, 216, 220], "ζ = 1/8*": [8, 9, 17, 27, 27, 29, 32, 39, 42, 49, 55, 75, 82, 87, 92, 94, 112, 114, 119, 133, 147, 212, 217, 220], "ζ = 1/4*": [15, 15, 26, 28, 31, 34, 38, 38, 44, 52, 57, 74, 79, 89, 90, 93, 111, 115, 120, 133, 147, 212, 217, 220], "ζ = 3/8*": [18, 20, 26, 29, 35, 36, 42, 42, 49, 57, 57, 70, 77, 86, 91, 93, 110, 116, 122, 133, 146, 212, 217, 220], "ζ = 1/2": [19, 21, 25, 32, 32, 38, 43, 44, 54, 56, 60, 68, 76, 84, 92, 93, 109, 116, 122, 133, 146, 212, 218, 220]}, "(0, 0, ζ)": {"ζ = 0": [0, 0, 0, 27, 27, 30, 39, 40, 40, 49, 49, 76, 83, 85, 85, 93, 112, 114, 114, 133, 164, 212, 212, 225], "ζ = 1/4*": [12, 12, 28, 28, 31, 34, 42, 42, 47, 50, 50, 74, 81, 83, 84, 84, 116, 116, 118, 130, 163, 212, 212, 224], "ζ = 1/2*": [16, 16, 32, 32, 37, 46, 46, 48, 54, 54, 62, 69, 71, 81, 83, 83, 118, 118, 122, 125, 159, 214, 214, 222], "ζ = 3/4*": [20, 20, 28, 34, 34, 48, 50, 50, 57, 57, 59, 66, 82, 82, 82, 87, 115, 120, 120, 130, 151, 215, 215, 221], "ζ = 1": [19, 22, 22, 35, 35, 44, 52, 52, 58, 58, 61, 63, 81, 81, 84, 95, 111, 120, 120, 133, 145, 216, 216, 221]}}, "density_of_states": {"bin_width_cm-1": 20, "percent_of_modes": [3, 20, 22, 10, 12, 9, 7, 4, 0, 0, 8, 4]}, "mean_frequency_cm-1": 88, "mean_frequency_by_element_cm-1": {"Tl": 38, "Cd": 90, "Ge": 175, "Te": 91}, "debye_temperature_of_the_mean_frequency_K": 169, "widest_gap_cm-1": 48, "branch_groups": [{"branches": 16, "range_cm-1": [0, 95], "kinetic_energy_percent": {"Te": 49, "Tl": 37}}, {"branches": 4, "range_cm-1": [109, 133], "kinetic_energy_percent": {"Te": 76, "Cd": 23}}, {"branches": 1, "range_cm-1": [145, 164], "kinetic_energy_percent": {"Cd": 53, "Te": 44}}, {"branches": 3, "range_cm-1": [212, 225], "kinetic_energy_percent": {"Ge": 73, "Te": 25}}], "zero_point_energy_meV_per_atom": 16.4, "vibrational_free_energy_meV_per_atom": {"50 K": 13, "100 K": 3, "200 K": -34, "298 K": -83, "600 K": -277, "1000 K": -593}, "vibrational_entropy_J_per_K_mol_atoms": {"50 K": 14.0, "100 K": 26.9, "200 K": 42.7, "298 K": 52.3, "600 K": 69.6, "1000 K": 82.2}, "isochoric_heat_capacity_J_per_K_mol_atoms": {"50 K": 15.7, "100 K": 21.2, "200 K": 23.8, "298 K": 24.4, "600 K": 24.8, "1000 K": 24.9}, "isochoric_specific_heat_at_298_K_J_per_g_K": 0.177, "mean_on_site_force_constant_N_per_m": {"Tl": 21, "Cd": 69, "Ge": 152, "Te": 79}, "rms_displacement_along_one_axis_at_298_K_Å": {"Tl": 0.198, "Cd": 0.161, "Ge": 0.123, "Te": 0.133}, "rms_displacement_along_one_axis_at_0_K_Å": {"Tl": 0.051, "Cd": 0.05, "Ge": 0.045, "Te": 0.044}, "rms_displacement_by_axis_at_298_K_Å": {"Tl": {"c": 0.183, "perpendicular to c": 0.206}, "Cd": {"c": 0.113, "perpendicular to c": 0.18}, "Ge": {"c": 0.106, "perpendicular to c": 0.13}, "Te": {"c": 0.133, "perpendicular to c": 0.133}}}, "structure": {"cell": {"a": 8.443, "c": 7.102}, "sites": [["Tl", "4c", 0, 0.5, 0], ["Cd", "2a", 0, 0, 0], ["Ge", "2b", 0, 0, 0.5], ["Te", "8i", 0.174, 0.174, 0.2753]], "relaxed_in": "r²SCAN+rVV10", "starting_structure": "a measured one from the Crystallography Open Database"}, "ground_state": {"method": "r²SCAN+rVV10", "program": "dft", "energy_above_hull_meV_per_atom": 0, "magnetic_order": "none"}, "notes_on_the_results": {"notes": ["For the interpolation, each force constant, apart from the dipoles' part, which is summed by Ewald's method, is shared among its pair's periodic images, with weights that fall as the seventh power of their distance, and the shares are then adjusted to meet Born and Huang's conditions of rotational invariance and zero stress. That leaves the modes at the superlattice's own wavevectors as they were calculated.", "The zone's boundary is listed only where a wave doubles the cell. The softest mode there has 97% of its kinetic energy on Tl, and moves the atoms mostly along c. Tl moves furthest.", "The dispersion's lines are in the reciprocal axes of the conventional cell, and run from Γ up to the wave that doubles the primitive cell. A point with * is interpolated, which is least sure for the lowest branches, and can make a real mode imaginary, or an imaginary one real. At ζ = 0 the longitudinal modes have their shift for that direction.", "The remaining notes are on the crystal's structure and ground state.", "In r²SCAN+rVV10, a gap as narrow as this crystal's is often half the real one, or less."]}, "run_times": {"this_property": ["r²SCAN+rVV10 single point (8 atoms, 6×6×6 k-mesh): 18 s on 4 vCPUs (AMD EPYC).", "r²SCAN+rVV10 single point, 35 runs: from 14 s (8 atoms, 6×6×6 k-mesh) to 38 s (16 atoms, 108 k-points) on 16 vCPUs, summing to 16 min.", "r²SCAN DFPT permittivity and Born charges with their ground state (8 atoms, 192 k-points, further k-points of its own for the field's response): 3.6 min on 4 vCPUs (Intel Xeon 6975P-C).", "phonopy, phonon spectrum and thermal properties from given force constants (8 atoms): 2 s on 4 vCPUs (AMD EPYC).", "phonopy, phonon spectrum and thermal properties from given force constants (8 atoms): 7 s on 1 vCPU (Intel Xeon).", "phonopy, phonon density of states from given force constants (8 atoms): 3 s on 1 vCPU (Intel Xeon).", "phonopy, phonon dispersion from given force constants (8 atoms): 1 s on 1 vCPU (Intel Xeon).", "Together these used 4.5 vCPU-hours."]}}